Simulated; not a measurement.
{"formula": "Ga4AlSb5", "space_group": "R3m", "property": "shifts of the vibrations at Γ with pressure", "method": {"name": "harmonic modes at Γ, from force constants by displacements in r²SCAN+rVV10, in cells with 2% less and more volume, with the shape and atoms relaxed", "program": "The DFT code, with our own scripts for the modes and their slopes", "known_error": "In our tests on 14 insulators without moments, half of 62 measured slopes, all under 10 cm⁻¹ per GPa, were met within 0.4, and nine in ten within 1.1."}, "notes": ["A Grüneisen parameter is −d ln ν/d ln V, and a slope is that times the frequency over the bulk modulus, both at zero pressure and 0 K.", "Under 50 cm⁻¹ neither a Grüneisen parameter nor a slope counts as a value, since a small error in the forces can change them much.", "In our tests, two codes' Grüneisen parameters differed by up to 0.15 for lines above 170 cm⁻¹, and mostly by up to 0.4 for those from 90 to 150, and none under 90 was compared. For a line near 90 cm⁻¹ that pressure softens fast, they were −5.9 and −4.4.", "Polar modes are taken at their transverse frequencies.", "The values leave out spin–orbit coupling.", "The remaining notes are on the crystal's structure and ground state.", "Without spin–orbit coupling, a narrow gap in r²SCAN+rVV10 of a compound of Sb, Te, Hg or Tl can be too wide as well as too narrow.", "With spin–orbit coupling a gap in r²SCAN+rVV10 is usually too narrow, so it needn't be nearer the real one than the gap without."], "structure": {"cell": {"a": 4.325, "c": 52.961}, "sites": [["Ga", "3a", 0, 0, 0], ["Ga", "3a", 0, 0, 0.2004], ["Ga", "3a", 0, 0, 0.3998], ["Ga", "3a", 0, 0, 0.6002], ["Al", "3a", 0, 0, 0.8], ["Sb", "3a", 0, 0, 0.0499], ["Sb", "3a", 0, 0, 0.2503], ["Sb", "3a", 0, 0, 0.4498], ["Sb", "3a", 0, 0, 0.6501], ["Sb", "3a", 0, 0, 0.8504]], "relaxed_in": "r²SCAN+rVV10", "starting_structure": "a guess, made by putting other elements into another crystal's structure, and relaxing or resizing it with learned potentials"}, "values": {"highest_mode_slope_cm-1_per_GPa": 6.7, "highest_mode_gruneisen_parameter": 1.14, "least_gruneisen_parameter_of_modes_from_50_cm-1": 0.9, "modes": [{"frequency_cm-1": 34, "symmetry": "E", "allowed_in": "Raman and infrared", "gruneisen_parameter": null, "slope_cm-1_per_GPa": null, "kinetic_energy_and_motion": "Sb 63%, Ga 37%"}, {"frequency_cm-1": 37, "symmetry": "E", "allowed_in": "Raman and infrared", "gruneisen_parameter": null, "slope_cm-1_per_GPa": null, "kinetic_energy_and_motion": "Sb 68%, Ga 28%"}, {"frequency_cm-1": 44, "symmetry": "E", "allowed_in": "Raman and infrared", "gruneisen_parameter": null, "slope_cm-1_per_GPa": null, "kinetic_energy_and_motion": "Sb 62%, Ga 38%"}, {"frequency_cm-1": 47, "symmetry": "E", "allowed_in": "Raman and infrared", "gruneisen_parameter": null, "slope_cm-1_per_GPa": null, "kinetic_energy_and_motion": "Sb 74%, Ga 16%"}, {"frequency_cm-1": 82, "symmetry": "A1", "allowed_in": "Raman and infrared", "gruneisen_parameter": 1.1, "slope_cm-1_per_GPa": 1.7, "kinetic_energy_and_motion": "Sb 67%, Ga 33%"}, {"frequency_cm-1": 87, "symmetry": "A1", "allowed_in": "Raman and infrared", "gruneisen_parameter": 1.2, "slope_cm-1_per_GPa": 1.9, "kinetic_energy_and_motion": "Sb 73%, Ga 22%"}, {"frequency_cm-1": 143, "symmetry": "A1", "allowed_in": "Raman and infrared", "gruneisen_parameter": 0.9, "slope_cm-1_per_GPa": 2.4, "kinetic_energy_and_motion": "Sb 82%, Ga 18%"}, {"frequency_cm-1": 148, "symmetry": "A1", "allowed_in": "Raman and infrared", "gruneisen_parameter": 1.0, "slope_cm-1_per_GPa": 2.6, "kinetic_energy_and_motion": "Sb 90%"}, {"frequency_cm-1": 208, "symmetry": "A1", "allowed_in": "Raman and infrared", "gruneisen_parameter": 1.29, "slope_cm-1_per_GPa": 4.8, "kinetic_energy_and_motion": "Ga 82%, Sb 18%; stretches Ga–Sb"}, {"frequency_cm-1": 216, "symmetry": "A1", "allowed_in": "Raman and infrared", "gruneisen_parameter": 1.22, "slope_cm-1_per_GPa": 4.7, "kinetic_energy_and_motion": "Ga 75%, Sb 24%; stretches Ga–Sb"}, {"frequency_cm-1": 217, "symmetry": "E", "allowed_in": "Raman and infrared", "gruneisen_parameter": 1.4, "slope_cm-1_per_GPa": 5.4, "kinetic_energy_and_motion": "Ga 62%, Sb 38%; stretches Ga–Sb"}, {"frequency_cm-1": 218, "symmetry": "E", "allowed_in": "Raman and infrared", "gruneisen_parameter": 1.42, "slope_cm-1_per_GPa": 5.5, "kinetic_energy_and_motion": "Ga 62%, Sb 38%; stretches Ga–Sb"}, {"frequency_cm-1": 220, "symmetry": "E", "allowed_in": "Raman and infrared", "gruneisen_parameter": 1.34, "slope_cm-1_per_GPa": 5.2, "kinetic_energy_and_motion": "Ga 63%, Sb 37%; stretches Ga–Sb"}, {"frequency_cm-1": 224, "symmetry": "E", "allowed_in": "Raman and infrared", "gruneisen_parameter": 1.26, "slope_cm-1_per_GPa": 5.0, "kinetic_energy_and_motion": "Ga 63%, Sb 37%; stretches Ga–Sb"}, {"frequency_cm-1": 227, "symmetry": "A1", "allowed_in": "Raman and infrared", "gruneisen_parameter": 1.17, "slope_cm-1_per_GPa": 4.7, "kinetic_energy_and_motion": "Ga 65%, Sb 35%; stretches Ga–Sb"}, {"frequency_cm-1": 228, "symmetry": "A1", "allowed_in": "Raman and infrared", "gruneisen_parameter": 1.12, "slope_cm-1_per_GPa": 4.5, "kinetic_energy_and_motion": "Ga 66%, Sb 34%; stretches Ga–Sb"}, {"frequency_cm-1": 319, "symmetry": "E", "allowed_in": "Raman and infrared", "gruneisen_parameter": 1.2, "slope_cm-1_per_GPa": 6.8, "kinetic_energy_and_motion": "Al 82%, Sb 18%; stretches Al–Sb"}, {"frequency_cm-1": 329, "symmetry": "A1", "allowed_in": "Raman and infrared", "gruneisen_parameter": 1.14, "slope_cm-1_per_GPa": 6.7, "kinetic_energy_and_motion": "Al 89%; stretches Al–Sb"}], "bulk_modulus_GPa": 56, "percent_change_of_axes_for_1_percent_of_volume": {"a": 0.34, "c": 0.33}}, "ground_state": {"method": "r²SCAN+rVV10", "program": "dft", "energy_above_hull_meV_per_atom": 1, "magnetic_order": "none"}, "notes_on_the_results": {"notes": ["A separate calculation of its harmonic spectrum, by frozen waves, found no imaginary mode at its own wavevectors."]}, "run_times": {"this_property": ["r²SCAN+rVV10 relaxation in a fixed cell, 5 runs (10 atoms, 169 k-points): from 9 s (1 step) to 16 s (4 steps) on 16 vCPUs (AMD EPYC), summing to 63 s.", "r²SCAN+rVV10 finite-difference Γ-point phonons with their ground state, 4 runs (10 atoms): from 85 s (169 k-points) to 6.7 min (675 k-points) on 16 vCPUs (AMD EPYC), summing to 18 min.", "Together these used 5.2 vCPU-hours."]}}